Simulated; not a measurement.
{"formula": "Au2S", "space_group": "Pn-3m", "property": "electric field gradients and quadrupole couplings", "method": {"name": "r²SCAN", "program": "dft", "known_error": "These runs use's own PAW data, which differ from the ground state's."}, "notes": ["The gradients are for atoms at rest. Vzz is the tensor's principal value of largest size. A coupling is the size of eQVzz/h, for the isotope's tabulated quadrupole moment Q (Stone, IAEA, INDC(NDS)-0833, 2021).", "Spin–orbit coupling is left out, which can move the gradients at and beside Au. In our tests it moved some heavy elements' by next to nothing, and Bi's in Bi₂Se₃ by over half.", "The remaining notes are on the crystal's structure and ground state.", "The gap in r²SCAN is typically 20 to 30% too narrow, by our tests.", "With spin–orbit coupling a gap in r²SCAN is usually too narrow, so it needn't be nearer the real one than the gap without."], "caution": "The crystal's structure or ground state is in some doubt; see the notes after the results.", "values": {"sites": {"Au": {"Vzz_1e21_V_per_m2": -51.6, "asymmetry": 0.0, "Vzz_axis": "along ⟨111⟩ (towards a neighbouring S)", "isotope": "197Au", "quadrupole_coupling_size_MHz": 683, "highest_NQR_line_MHz": 341}, "S": {"Vzz_1e21_V_per_m2": 0.0}}}, "structure": {"origin_choice": 2, "cell": {"a": 5.279}, "sites": [["Au", "4b", 0, 0, 0], ["S", "2a", 0.25, 0.25, 0.25]], "relaxed_in": "r²SCAN", "starting_structure": "a measured one from the Crystallography Open Database"}, "ground_state": {"method": "r²SCAN", "program": "dft", "energy_above_hull_meV_per_atom": 0, "magnetic_order": "none"}, "notes_on_the_results": {"notes": ["Among the atoms of Au, Vzz lies along 4 different directions.", "By Löwdin's projections in the DFT code, Au's d orbitals hold 9.69 electrons, and dxy + dx²−y² − (dxz + dyz)/2 − dz² is +0.26, with z along the axis of Vzz. These counts move charge from anions to cations, so they compare only between sites with like neighbours, and to about 0.03 electron. A positive imbalance makes Vzz more positive, but uneven p orbitals, which aren't counted, often outweigh it.", "The gradient at Au is less sure than the known error says. Those of linear gold(I) were 11 to 38% too small, and those of square-planar gold(III) up to 1.9 mm/s off, most of all where the measured one is near zero.", "The remaining notes are on the crystal's structure and ground state.", "Its volume ends 16% larger than in the measured structure from which it began, which is beyond the usual error."]}, "run_times": {"this_property": ["r²SCAN single point with electric field gradients (6 atoms, 256 k-points): 7 s on 4 vCPUs (Intel Xeon).", "r²SCAN single point (6 atoms, 256 k-points): 5 s on 4 vCPUs (Intel Xeon).", "Together these used 48 vCPU-seconds."]}}